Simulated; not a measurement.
{"formula": "CaRu2B6", "space_group": "Immm", "property": "relaxed structure and formation energy", "method": {"name": "r²SCAN", "program": "dft", "known_error": "On alloys and other crystals with few anions or none in our tests, it missed measured formation enthalpies by 0.05 eV per atom and volumes by 1.5% on average. Its competing phases and elements may have used any of our builds. Put on one zero, their energies agreed within 0.13 meV per atom in nine of ten, but about one magnetic run in fifty ended in another state."}, "notes": ["A learned potential took the relaxation's first steps, and DFT finished it. No distortion of lower symmetry was looked for, except any that an order of spins or orbitals brings, so the crystal may be unstable against one.", "The hull is built from a list of measured and predicted phases of these elements, in the same method. Most of those were relaxed by a learned potential and then loosely by DFT, which in a few left the potential's cell as it was.", "In our tests the cohesive energies of 22 transition metals missed by 0.4 eV per atom on average, and a compound carries its elements' errors in proportion.", "The states at the Fermi level are averaged over about 0.1 eV.", "A label such as B1 counts that element's sites, in the structure's order.", "The formation energy is relative to fcc Ca, hcp Ru and α-rhombohedral B.", "Our list of phases has no other structure of this formula, so none was compared."], "structure": {"cell": {"a": 3.177, "b": 6.673, "c": 8.415}, "sites": [["Ca", "2a", 0, 0, 0], ["Ru", "4j", 0.5, 0, 0.3365], ["B", "4h", 0, 0.1445, 0.5], ["B", "8l", 0, 0.2404, 0.3091]], "relaxed_in": "r²SCAN", "before_relaxation": {"source": "a calculated one from the Alexandria database", "space_group": "Immm", "cell": {"a": 3.177, "b": 6.739, "c": 8.448}, "sites": [["Ca", "2a", 0, 0, 0], ["Ru", "4j", 0.5, 0, 0.3358], ["B", "4h", 0, 0.1456, 0.5], ["B", "8l", 0, 0.2405, 0.3093]]}}, "values": {"formation_energy_eV_per_atom": -0.35, "energy_above_hull_meV_per_atom": 100, "cohesive_energy_eV_per_atom": 6.11, "band_gap_eV": 0.0, "states_at_fermi_level_per_eV_per_atom": 0.38, "unenhanced_sommerfeld_coefficient_mJ_per_K2_per_mol_of_atoms": 0.9, "density_g_per_cm3": 5.72, "volume_Å3_per_atom": 9.91, "magnetic_order": "none", "dimensions_of_bonding": 3, "is_polar": false, "nearest_neighbours_Å": {"B–B": 1.73, "Ru–B": 2.12, "Ca–B": 2.85}, "neighbours": {"Ca": "16 B (12 at 2.85 and 4 at 3.06 Å) and 2 Ca at 3.18 Å", "Ru": "10 B (2 at 2.12, 4 at 2.27 and 4 at 2.31 Å) and 3 Ru (1 at 2.75 and 2 at 3.18 Å)", "B1": "3 B (2 at 1.73 and 1 at 1.93 Å), 4 Ru at 2.31 Å and 2 Ca at 2.85 Å", "B2": "3 B (1 at 1.73 and 2 at 1.88 Å), 3 Ru (1 at 2.12 and 2 at 2.27 Å) and 3 Ca (2 at 2.85 and 1 at 3.06 Å)"}, "shortest_distances_of_other_pairs_Å": {"Ca–Ru": 3.25}, "lowest_mixture_of_other_formulas": [{"formula": "CaB6", "space_group": "Pm-3m", "share_of_atoms": 0.456, "formation_energy_eV_per_atom": -0.477, "structure_is_from": "the Materials Project"}, {"formula": "Ca2Ru7B8", "space_group": "P4_2/m", "share_of_atoms": 0.391, "formation_energy_eV_per_atom": -0.455, "structure_is_by_analogy": true}, {"formula": "Ru2B3", "space_group": "P6_3/mmc", "share_of_atoms": 0.153, "formation_energy_eV_per_atom": -0.357, "structure_is_from": "the Materials Project"}], "energy_above_that_mixture_meV_per_atom": 100}, "notes_on_the_results": {"notes": ["No lower state came from starting with parallel or opposed spins."]}, "run_times": {"relaxation_and_ground_state": ["The learned potential PET-MAD, first guess at the structure, which DFT may not use (9 atoms): 15 s on 4 vCPUs (AMD EPYC).", "r²SCAN single point, 7 runs (9 atoms): from 9 s (432 k-points, light settings) to 29 s (432 k-points, spin-polarised, light settings) on 4 vCPUs (Intel Xeon), summing to 1.9 min.", "r²SCAN single point, 4 runs (18 atoms, spin-polarised, light settings): from 8 s (288 k-points) to 18 s (216 k-points) on 16 vCPUs (Intel Xeon), summing to 47 s.", "r²SCAN relaxation, 2 runs (9 atoms): 5 s (432 k-points, 8 steps) and 8 s (1,152 k-points, 6 steps) on 16 vCPUs (AMD EPYC).", "r²SCAN single point with band energies (9 atoms, 576 k-points, bands at 372 k-points): 11 s on 16 vCPUs (Intel Xeon).", "Together these used 28 vCPU-minutes."]}}